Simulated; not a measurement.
{"formula": "LaMg11Pd", "space_group": "C2/m", "property": "orbital make-up of the electronic states", "method": {"name": "r²SCAN, with Löwdin's projections of the states", "program": "our DFT code", "known_error": "In our tests on 61 crystals, our DFT code and VASP agreed within 0.05 eV on a centre and 1 point on a share nine times in ten, but another choice of orbitals often changes a share by 10 to 60% of itself, and typically moves a centre by 0.1 eV, or by 0.3 for an early metal's d and 0.7 for a metal's p."}, "notes": ["Our DFT code projects the states on free atoms' orbitals, made orthogonal by Löwdin's method, and our own script averages over energy, so counts and shares are approximate.", "A shell's centre is the mean energy of the middle 80% of its filled states, over all its element's atoms, and its marks are the means around their 10% and 90% points. Its count includes its share of the bonds, so a formally empty shell has one too.", "Energies are from the Fermi level, and states are counted down to −12 eV, or −17 for La 5d. A shell may have gaps between its marks, so its centre is a mean and needn't be a level. Weight in a distant band can pull a mark far out, and the centre too.", "Densities of states are of both spins, and are converged to about 5%, except beside narrow peaks and in dips. Those at the Fermi level are averaged over about 0.1 eV, so beside a steep edge they take in its tail.", "The d shell of La is wide enough to take in part of the neighbours' states, so its weight in the filled states and at the Fermi level can be too high.", "The f shell of La is empty in the free atom, so its count is mixed in from other states, and its weight in the filled states and at the Fermi level depends much on the projection."], "caution": "Some of these results are doubtful; see the notes after them.", "structure": {"cell": {"a": 5.679, "b": 14.441, "c": 7.689, "beta": 110.2}, "sites": [["La", "2a", 0, 0, 0], ["Mg", "2c", 0, 0, 0.5], ["Mg", "4e", 0.25, 0.25, 0], ["Mg", "8j", 0.0973, 0.3965, 0.224], ["Mg", "8j", 0.1883, 0.1701, 0.3609], ["Pd", "2d", 0, 0.5, 0.5]], "relaxed_in": "r²SCAN", "starting_structure": "a calculated one from the Alexandria database"}, "values": {"filled_shells": {"La 5d": {"electrons_per_atom": 3.2, "centre_eV": -1.17, "lower_mark_eV": -3.5, "upper_mark_eV": -0.2}, "La 4f": {"electrons_per_atom": 0.1, "centre_eV": -0.91, "lower_mark_eV": -2.9, "upper_mark_eV": -0.1}, "Pd 4d": {"electrons_per_atom": 9.7, "centre_eV": -3.04, "lower_mark_eV": -3.6, "upper_mark_eV": -2.1}}, "states_at_the_fermi_level_per_eV_per_atom": 0.46, "mean_states_per_eV_per_atom_in_ranges_from_the_fermi_level": {"−1.5 to 0 eV": 0.5, "−0.3 to 0 eV": 0.58, "0 to 0.3 eV": 0.37, "0 to 1.5 eV": 0.41}, "shares_at_the_fermi_level_percent": {"La 5d": 26, "Pd 4d": 2, "La 4f": 2, "the rest": 70}, "states_at_the_fermi_level_per_eV_per_atom_of_its_element": {"La 5d": 1.58, "La 4f": 0.092, "Pd 4d": 0.14}}, "ground_state": {"method": "r²SCAN", "program": "our DFT code", "energy_above_hull_meV_per_atom": 14, "magnetic_order": "none"}, "notes_on_the_results": {"notes": ["Within 1.5 eV of the Fermi level the density of states, per eV and atom and averaged over about 0.1 eV, is highest (0.75) at the upper end of that range. Within 1.5 eV of the Fermi level it is lowest (0.33) at +0.80 eV.", "The rest of the states lies in shells that aren't named, such as most elements' outer s, or in no orbital, as between the atoms. At the Fermi level it is so large that the named shells are a poor description. Most metals' empty p shells aren't projected on, so their neighbours' counts and shares take in part of that weight."]}, "run_times": {"this_property": ["Our DFT code, r²SCAN single point with density of states (13 atoms, 245 k-points, 1,521-point k-mesh for the density of states): 58 s on 16 vCPUs (AMD EPYC)."]}}